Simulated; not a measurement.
{"formula": "CsBO2", "space_group": "R-3c", "property": "Seebeck coefficient against doping and temperature", "of": {"carriers": "holes"}, "method": {"name": "Boltzmann equation at a constant relaxation time, on r²SCAN's bands with spin–orbit coupling", "program": "The DFT code and BoltzTraP2 26.3.1", "known_error": "In our only tests with gaps over 1 eV in r²SCAN, on three oxides and TiCoSb, whose gaps reach 2.2 eV, it fell short of all 14 measured coefficients, typically by a third."}, "notes": ["BoltzTraP2 interpolated the bands from 55 k-points that symmetry leaves distinct, and misses further points near the edges by about 1 meV.", "Each mass is that of one parabolic band with as many holes and the same conductivity or Seebeck coefficient.", "The values without an axis are for grains of all orientations side by side.", "While one sign of carrier conducts, the coefficient depends on how the relaxation time changes with energy, and not on its length. The second set of values has scattering in proportion to the density of states, which in doped crystals missed measurements by more, nearly always falling short, and sometimes had the wrong sign.", "The highest power factor is sought among the dopings of 10¹⁷ to 10²¹ per cm³ that give the coefficient the carriers' own sign, and leave the Fermi level within 0.5 eV of the gap.", "Doping only moves the Fermi level in the static crystal's bands, which is crude at 10²¹ per cm³. Phonon drag and polarons are left out, and whether the crystal can be so doped or so heated isn't calculated.", "The remaining notes are on the crystal's structure and ground state.", "The gap in r²SCAN is typically 20 to 30% too narrow, by our tests."], "caution": "Some of these results are doubtful; see the notes after them.", "structure": {"cell": {"a": 13.704, "c": 8.364}, "sites": [["Cs", "18e", 0.4407, 0, 0.25], ["B", "18e", 0.1056, 0, 0.25], ["O", "18e", 0.2017, 0, 0.25], ["O", "18e", 0.8992, 0, 0.25]], "relaxed_in": "r²SCAN", "starting_structure": "a measured one from the Crystallography Open Database"}, "values": {"net_doping_per_cm3": [1e+18, 1e+19, 1e+20, 1e+21], "seebeck_coefficient_microvolt_per_K": {"300 K": [766, 568, 370, 171], "600 K": [788, 590, 391, 186], "900 K": [791, 593, 394, 188]}, "seebeck_coefficient_with_scattering_by_density_of_states_microvolt_per_K": {"300 K": [725, 526, 331, 156], "600 K": [796, 598, 399, 202], "900 K": [805, 607, 408, 205]}, "seebeck_coefficient_by_axis_microvolt_per_K": {"a": {"300 K": [766, 567, 369, 172], "600 K": [789, 591, 392, 187], "900 K": [792, 594, 394, 188]}, "c": {"300 K": [768, 569, 371, 170], "600 K": [787, 588, 389, 184], "900 K": [790, 592, 392, 186]}}, "conductivity_over_relaxation_time_1e18_per_ohm_m_s": {"300 K": [0.002, 0.02, 0.2, 1.8], "600 K": [0.0012, 0.012, 0.12, 1.1], "900 K": [0.00087, 0.0087, 0.086, 0.78]}, "conductivity_over_relaxation_time_by_axis_1e18_per_ohm_m_s": {"a": {"300 K": [0.002, 0.02, 0.2, 1.7], "600 K": [0.0012, 0.012, 0.12, 1.1], "900 K": [0.00086, 0.0086, 0.085, 0.78]}, "c": {"300 K": [0.0021, 0.021, 0.21, 1.8], "600 K": [0.0012, 0.012, 0.12, 1.1], "900 K": [0.00088, 0.0088, 0.087, 0.79]}}, "fermi_level_below_the_valence_band_top_eV": {"300 K": [-0.18, -0.12, -0.06, 0.01], "600 K": [-0.41, -0.29, -0.17, -0.04], "900 K": [-0.64, -0.46, -0.28, -0.09]}, "conductivity_mass_in_electron_masses": {"300 K": [14, 14, 14, 16], "600 K": [23, 23, 24, 26], "900 K": [33, 33, 33, 36]}, "seebeck_mass_in_electron_masses": {"300 K": [8.3, 8.3, 8.2, 7.4], "600 K": [4.9, 4.9, 4.8, 4.2], "900 K": [3.3, 3.3, 3.3, 2.9]}, "highest_power_factor_over_relaxation_time_1e10_W_per_m_K2_s": {"300 K": 5.3, "600 K": 3.8, "900 K": 2.8}, "doping_at_that_power_factor_per_cm3": {"300 K": 8e+20, "600 K": 9e+20, "900 K": 8e+20}, "seebeck_coefficient_at_that_power_factor_microvolt_per_K": {"300 K": 191, "600 K": 200, "900 K": 206}, "gap_of_these_bands_eV": 4.38}, "ground_state": {"method": "r²SCAN", "program": "dft", "energy_above_hull_meV_per_atom": 0, "magnetic_order": "none"}, "notes_on_the_results": {"notes": ["The holes are so heavy that they may hop rather than move in bands, which the calculation assumes.", "The bands have a gap of 4.38 eV, against a gap of 4.39 eV without spin–orbit coupling.", "Within 0.3 eV of their top, the valence bands have maxima at the zone-boundary point k = (0, 1, 0.5) (one valley, shared by 2 bands), at Γ (one valley, 0.02 eV lower) and at Γ (one valley, 0.03 eV lower). Here k is in the reciprocal axes of the conventional cell. Valleys with a barrier of under 15 meV between them count as one."]}, "run_times": {"this_property": ["r²SCAN+SOC single point with band energies, 3 runs (24 atoms, 3×3×3 k-mesh): from 15 s (bands at 18 k-points) to 23 s (bands at 50 k-points) on 16 vCPUs, summing to 57 s.", "BoltzTraP2, band interpolation and Boltzmann transport (24 atoms, 13 bands, 55 irreducible k-points): 4 s on 4 vCPUs (Intel Xeon).", "BoltzTraP2, band interpolation and search for valleys (24 atoms, 13 bands, 55 irreducible k-points): 2 s on 4 vCPUs (Intel Xeon).", "Together these used 16 vCPU-minutes."]}}